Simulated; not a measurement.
{"formula": "Fe11Ti5O24", "space_group": "P1", "property": "magnetic ground state among collinear orders", "method": {"name": "r²SCAN+U (U = 2.5 eV on Fe and 1.4 eV on Ti)", "program": "dft", "known_error": "On oxides and halides with a U in our tests, it told rightly whether a magnet has a net moment or is an antiferromagnet in 158 of 184, missed measured ordered moments by 0.3 μB on average, and gave an order to 10 of 11 that really have none. Its competing phases and elements may have used any of our builds. Put on one zero, their energies agreed within 0.13 meV per atom in nine of ten, but about one magnetic run in fifty ended in another state."}, "notes": ["The moments are spins alone, and a site's is that within a sphere whose radius is about 0.4 of its atom's shortest bond.", "A label such as Fe1 counts that element's sites, in the structure's order.", "In our tests on oxides, the gap in r²SCAN with a U missed measured ones by 0.5 eV on average, and was about as often too wide as too narrow."], "caution": "Some of these results are doubtful; see the notes after them.", "structure": {"cell": {"a": 7.529, "b": 7.476, "c": 8.812, "alpha": 66.69, "beta": 66.7, "gamma": 85.46}, "sites": [["Fe", "1a", 0, 0, 0], ["Fe", "1a", 0.0015, 0.4959, 1.0003], ["Fe", "1a", 0.0703, 0.0569, 0.2891], ["Fe", "1a", 0.2531, 0.7435, 0.5001], ["Fe", "1a", 0.3189, 0.8127, 0.7946], ["Fe", "1a", 0.5054, 0.4929, 0.0049], ["Fe", "1a", 0.4983, 0.992, 0.0058], ["Fe", "1a", 0.5731, 0.5657, 0.2952], ["Fe", "1a", 0.7476, 0.2453, 0.5015], ["Fe", "1a", 0.7559, 0.745, 0.5061], ["Fe", "1a", 0.8131, 0.3116, 0.7951], ["Ti", "1a", 0.0629, 0.5608, 0.2895], ["Ti", "1a", 0.2505, 0.2519, 0.4982], ["Ti", "1a", 0.3146, 0.3122, 0.7963], ["Ti", "1a", 0.5686, 0.0553, 0.2935], ["Ti", "1a", 0.8153, 0.8104, 0.7956], ["O", "1a", 0.0053, 0.8078, 0.8867], ["O", "1a", 0.074, 0.2585, 0.3989], ["O", "1a", 0.0882, 0.2417, 0.729], ["O", "1a", 0.0871, 0.2374, 0.0324], ["O", "1a", 0.2221, 0.5849, 0.0543], ["O", "1a", 0.2457, 0.5734, 0.7468], ["O", "1a", 0.2545, 0.5498, 0.382], ["O", "1a", 0.3202, 0.004, 0.8915], ["O", "1a", 0.3356, 0.9944, 0.5506], ["O", "1a", 0.3414, 0.9777, 0.2476], ["O", "1a", 0.4653, 0.3394, 0.5551], ["O", "1a", 0.4911, 0.314, 0.2548], ["O", "1a", 0.502, 0.3027, 0.8852], ["O", "1a", 0.5736, 0.7558, 0.394], ["O", "1a", 0.582, 0.7339, 0.747], ["O", "1a", 0.5885, 0.7323, 0.055], ["O", "1a", 0.7201, 0.0907, 0.0568], ["O", "1a", 0.7412, 0.0647, 0.7573], ["O", "1a", 0.7518, 0.0552, 0.3895], ["O", "1a", 0.8199, 0.5033, 0.8917], ["O", "1a", 0.8312, 0.4783, 0.5516], ["O", "1a", 0.8364, 0.4855, 0.2394], ["O", "1a", 0.9676, 0.8271, 0.5668], ["O", "1a", 0.9879, 0.8092, 0.2546]], "relaxed_in": "r²SCAN+U (U = 2.5 eV on Fe and 1.4 eV on Ti)", "starting_structure": "a calculated one from the Materials Project"}, "values": {"magnetic_order": "ferrimagnetic", "kind_of_order_is_decided_in_this_method": true, "net_moment_μB_per_formula_unit": 20.0, "magnetisation_T": 0.56, "site_moments_μB": {"Fe1": 3.43, "Fe2": -3.87, "Fe3": 3.38, "Fe4": 3.42, "Fe5": 3.92, "Fe6": 3.44, "Fe7": -3.88, "Fe8": 3.87, "Fe9": 3.42, "Fe10": -3.9, "Fe11": 3.9, "Ti1": 0.05, "Ti2": 0.06, "Ti3": 0.05, "Ti4": 0.07, "Ti5": 0.06, "O2": 0.03, "O3": 0.1, "O4": -0.06, "O7": 0.07, "O8": 0.04, "O9": 0.11, "O10": -0.04, "O11": 0.08, "O12": 0.08, "O14": 0.04, "O15": 0.05, "O20": 0.03, "O22": 0.03, "O23": -0.03}, "list_of_orders": [{"order": "the ground state's order (spins opposed in all of the Fe10–Fe3 pairs at 2.91 Å, all of the Fe2–Fe5 pairs at 2.93 Å, all of the Fe11–Fe7 pairs at 2.93 Å, none of the Fe8–Fe9 pairs at 2.96 Å, none of the Fe11–Fe6 pairs at 2.97 Å, none of the Fe4–Fe8 pairs at 2.98 Å, all of the Fe4–Fe7 pairs at 3.70 Å, all of the Fe1–Fe2 pairs at 3.73 Å and all of the Fe2–Fe9 pairs at 3.75 Å)", "energy_meV_per_magnetic_atom": -86}, {"order": "spins opposed in all of the Fe10–Fe3 pairs at 2.91 Å, all of the Fe2–Fe5 pairs at 2.93 Å, all of the Fe11–Fe7 pairs at 2.93 Å, all of the Fe8–Fe9 pairs at 2.96 Å, none of the Fe11–Fe6 pairs at 2.97 Å, none of the Fe4–Fe8 pairs at 2.98 Å, all of the Fe4–Fe7 pairs at 3.70 Å, all of the Fe1–Fe2 pairs at 3.73 Å and none of the Fe2–Fe9 pairs at 3.75 Å", "energy_meV_per_magnetic_atom": -73}, {"order": "spins opposed in all of the Fe10–Fe3 pairs at 2.91 Å, none of the Fe2–Fe5 pairs at 2.93 Å, all of the Fe11–Fe7 pairs at 2.93 Å, none of the Fe8–Fe9 pairs at 2.96 Å, none of the Fe11–Fe6 pairs at 2.97 Å, none of the Fe4–Fe8 pairs at 2.98 Å, all of the Fe4–Fe7 pairs at 3.70 Å, all of the Fe1–Fe2 pairs at 3.73 Å and all of the Fe2–Fe9 pairs at 3.75 Å", "energy_meV_per_magnetic_atom": -73}, {"order": "parallel spins", "energy_meV_per_magnetic_atom": 0}]}, "ground_state": {"method": "r²SCAN+U", "program": "dft", "energy_above_hull_meV_per_atom": 18}, "notes_on_the_results": {"notes": ["By their coarse meshes of k-points, the list's energies can be several meV off.", "Spins are opposed in all of the Fe10–Fe3 pairs at 2.91 Å and in all of the Fe2–Fe5 pairs at 2.95 Å.", "This is the lowest state found from 53 collinear starts. The list's distances and energies, per Fe, are from rougher runs with fewer k-points, on the structure relaxed from parallel spins. With the two compared states relaxed and with the full k-points, this state lies 91 meV per Fe below parallel spins. The list leaves out further states, from −73 up.", "The electrons with a U may settle in several states, and this is the lowest that a search found in this cell."]}}